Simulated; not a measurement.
{"series": "Ta(cyclo[CCHCHCHCH])*, on the clean faces of conductors", "what_changes": "the face", "about": "These values are gathered from the members' own records, and the series may have further members that aren't given here. A pair of members is compared in the methods that have both. The methods disagree on it if two put it in opposite orders, each by more than any stated margin, and it's otherwise too close to tell if one is within that margin. Signs are counted likewise. A percentage is null where the mean size is within the margin. Agreement between methods doesn't show that they're right.", "quantities": [{"quantity": "the energy of Ta(solid) + 5 CH4(g) → Ta(cyclo[CCHCHCHCH])* + 8 H2(g), in eV", "methods_and_checks": ["Plane-wave PAW DFT. rev-vdW-DF2 made the structures and vibrations, from starts that learned potentials proposed, and r²SCAN+rVV10, optB88-vdW and RPBE are single points on those structures. optB88-vdW is close kin to rev-vdW-DF2, so their agreement shows little, and RPBE has no dispersion, so it binds large fragments too weakly. A star marks what is adsorbed. Each fragment is alone in its cell on a clean face, where a film that grows is crowded and rough. Energies are electronic, with no zero-point energy unless they say so. Against 9 binding energies of H, O and small molecules on Ru, Rh and Ir, derived from measurements, the mean absolute error was 0.33 eV (29% of the mean size) in rev-vdW-DF2, 0.49 (43%) in r²SCAN+rVV10, 0.33 (29%) in optB88-vdW and 0.29 (25%) in RPBE. In rev-vdW-DF2, all of them were too strong. RPBE's error is mostly that of NH₃ and two alkanes, which it binds too weakly or not at all. In rev-vdW-DF2, 7 differences between them of over 0.2 eV (0.61 on average) were 25% off, and 100% had the right sign. So rev-vdW-DF2 missed our pass mark (0.2 eV and 25%, with differences under 50% off and 85% right in sign). Trends between faces are barely tested. No measured case had a halogen, a precursor or a large ligand, or was on Mo or a compound. In all 26 whole reactions that were checked against tabulated enthalpies (of metal halides, carbonyls and RuO₄), all four methods put the way from the gaseous precursor to the film too far uphill, by a mean 1.6 to 1.9 eV a molecule (47% to 57% of the mean size). Their spread doesn't show this error, and how it's shared among the steps is unknown."], "members": [{"member": "Al₃Ta(110)", "rev-vdW-DF2": 5.76, "r²SCAN+rVV10": 6.52, "optB88-vdW": 5.7, "RPBE": 6.87}, {"member": "TaSi₂(10-12)", "rev-vdW-DF2": 4.17, "r²SCAN+rVV10": 4.68, "optB88-vdW": 4.24, "RPBE": 5.34}, {"member": "ε-TaN(10-11)", "rev-vdW-DF2": 4.45, "r²SCAN+rVV10": 5.05, "optB88-vdW": 4.43, "RPBE": 6.0}], "agreement": {"margin": 0.05, "all methods but RPBE": {"on_each_member's_sign": {"agree": 3, "disagree": 0}, "on_each_pair's_order": {"agree": 3, "disagree": 0}}, "all methods": {"on_each_member's_sign": {"agree": 3, "disagree": 0}, "on_each_pair's_order": {"agree": 3, "disagree": 0}}, "r²SCAN+rVV10 against rev-vdW-DF2": {"on_each_member's_sign": {"agree": 3, "disagree": 0}, "on_each_pair's_order": {"agree": 3, "disagree": 0}, "mean_difference": 0.623, "mean_absolute_difference_as_percent_of_the_mean_size": 13.0, "mean_absolute_difference_in_changes_between_members_as_percent_of_their_mean_size": 15.7}, "optB88-vdW against rev-vdW-DF2": {"on_each_member's_sign": {"agree": 3, "disagree": 0}, "on_each_pair's_order": {"agree": 3, "disagree": 0}, "mean_difference": -0.00333, "mean_absolute_difference_as_percent_of_the_mean_size": 1.0, "mean_absolute_difference_in_changes_between_members_as_percent_of_their_mean_size": 8.2}, "RPBE against rev-vdW-DF2": {"on_each_member's_sign": {"agree": 3, "disagree": 0}, "on_each_pair's_order": {"agree": 3, "disagree": 0}, "mean_difference": 1.28, "mean_absolute_difference_as_percent_of_the_mean_size": 26.6, "mean_absolute_difference_in_changes_between_members_as_percent_of_their_mean_size": 27.7}}}]}